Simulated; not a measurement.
{"formula": "Sr3Fe2O5Br2", "space_group": "I4/mmm", "property": "lattice thermal conductivity", "of": {"temperature_K": 600}, "method": {"name": "the phonons' Boltzmann equation with three-phonon, four-phonon and isotope scattering but none by spins, and wave-like tunnelling between branches, on forces from r²SCAN+U+rVV10", "program": "The DFT code, phono3py 4.13 and FourPhonon 1.3, with our own scripts for the force constants", "known_error": "In our tests near 300 K, some in PBEsol, crystals that were too anharmonic for this method or had imaginary modes came out at 0.3 to 4 times the measured value."}, "notes": ["An element's sites are numbered in the order in which the structure lists them.", "Wavevectors q are in the reciprocal axes of the conventional cell.", "The remaining notes are on the crystal's structure and ground state.", "In our tests on oxides, the gap in r²SCAN with a U missed measured ones by 0.5 eV on average, and was about as often too wide as too narrow.", "r²SCAN+U+rVV10 can choose the wrong magnetic order, or give one to a crystal that really has none."], "caution": "Some of these results are doubtful; see the notes after them.", "structure": {"cell": {"a": 3.956, "c": 25.349}, "sites": [["Sr", "2a", 0, 0, 0], ["Sr", "4e", 0, 0, 0.1457], ["Fe", "4e", 0, 0, 0.4261], ["O", "2b", 0, 0, 0.5], ["O", "8g", 0, 0.5, 0.0836], ["Br", "4e", 0, 0, 0.3]], "relaxed_in": "r²SCAN+U+rVV10 (U = 2.5 eV on Fe)", "starting_structure": "a measured one from the Crystallography Open Database"}, "values": {"conductivity_W_per_m_K": null}, "ground_state": {"method": "r²SCAN+U+rVV10", "program": "dft", "energy_above_hull_meV_per_atom": 0, "magnetic_order": "antiferromagnetic"}, "notes_on_the_results": {"notes": ["The conductivity isn't settled, since at 600 K the calculated widths of its phonons are on average 9.0% of their frequencies, and we trust this perturbation theory only up to 8%. Without four-phonon scattering, whose calculated rates are unsure once they are so high, the mean width would be 5.8%. The fitted force constants give no imaginary phonon.", "Much of the heat would pass by tunnelling between modes, which this method overestimates in a crystal of weakly bound layers, chains or molecules. The solution itself came to 1.64 W/(m K), as a mean over directions. That and the figures below may be far off, and count as no values. In our tests, crystals that were too anharmonic mostly came out at 0.4 to 0.9 times their measured conductivities, but CuI at 4 times. The force constants were fitted to the forces in 40 randomly displaced supercells, with Born charges found by perturbation theory with PBEsol+U, on the crystal as relaxed in that, with a U of 3.5 eV on Fe.", "By direction, the solution came to 2.06 W/(m K) in the plane of a and b, and 0.79 along c. The lowest isn't settled, since much of it is tunnelling between modes, which this method overestimates across weakly bound layers or chains.", "The forces are those of the antiferromagnetic state that was calculated, at 0 K. Its spins then have less symmetry than the crystal, so the fit averages the force constants over their domains, and misses the harmonic forces by 0.7%. Heat that the spins carry is left out, and so is their scattering of phonons. That scattering would lower the lattice's part, above all where the spins are disordered. In our test at 300 K, MnF₂, MnO and MnTe, and NiO and Fe₂O₃ with a U, came out at 0.7 to 1.4 times their measured conductivities, but Cr₂O₃ at 3.4 times.", "The heat capacity is 2.40 MJ/(m³ K). In displacements as large as classical thermal motion's, the cubic forces are 22% of the harmonic ones. The strongest bonds set that figure, which says little of a loosely held atom. Over all the modes, most of which carry little heat, the phonons' widths are on average 9.0% of their frequencies, and would be 5.8% without four-phonon scattering. Four-phonon collisions make 24% of the scattering of those that carry the heat.", "Half of the heat is carried by phonons below 74 cm⁻¹, and nine tenths below 353, in a spectrum that reaches 793 and whose widest gap runs from 649 to 752. Half is carried by free paths of over 3.5 nm, in modes that hold 2.2% of the heat capacity. Half is carried by phonons that are faster than 2.5 km/s, and half by those that live longer than 1.9 ps. These medians follow whichever modes still carry the heat, so more scattering can raise them.", "By frequency, in steps of 50 cm⁻¹ from zero, the shares of the heat are 39, 20, 8, 3, 7, 7, 6, 2, 3 and 3%, with 3% above 500. By branch, counted from the lowest at each wavevector, the first 6 carry 17, 16, 14, 4, 4 and 2%, and the other 30 together 44%.", "These are the 8 modes with the largest shares of the heat on this mesh of 726 wavevectors, each with its number of equivalent wavevectors, its frequency, speed and lifetime, and their joint share: branch 3 at q = (1/11, 0, 0), ×4, 40 cm⁻¹, 4.9 km/s, 6.6 ps, 3.4%; branch 3 at q = (1/11, 0, 1/3), ×8, 42 cm⁻¹, 4.3 km/s, 5.5 ps, 3.4%; branch 2 at q = (1/11, 0, 0), ×4, 31 cm⁻¹, 3.8 km/s, 7.8 ps, 2.5%; branch 1 at q = (1/11, 0, 1/3), ×8, 20 cm⁻¹, 2.4 km/s, 13 ps, 2.5%; branch 2 at q = (1/11, 0, 1/3), ×8, 33 cm⁻¹, 3.6 km/s, 4.9 ps, 2.2%; branch 3 at q = (0, 0, 1/3), ×2, 13 cm⁻¹, 2.8 km/s, 54 ps, 2.0%; branch 1 at q = (1/11, 0, 0), ×4, 20 cm⁻¹, 2.7 km/s, 12 ps, 1.8%; branch 2 at q = (1/11, 1/11, 1/3), ×8, 29 cm⁻¹, 2.7 km/s, 7.4 ps, 1.6%. The modes nearest Γ also stand for the longer waves that the mesh misses, so their shares, and those of the lowest frequencies, depend on the mesh. The four-phonon rates are sampled at random, so the lifetime and share of a mode that is scattered mostly that way can be far off.", "It would be 29% higher without four-phonon scattering, the same with one isotope of each element, and the same by relaxation times, which treat every collision as resisting the flow. Tunnelling between modes gives 28% of it, or 0.46 W/(m K), which is left out of the shares of the heat above. Our own correction for the longest sound waves, which phono3py's mesh samples poorly, gives 7% of the conductivity. In grains of 100 nm, whose walls scatter every phonon, it is 1.51 W/(m K), or 92% as much. That includes 0.46 W/(m K) of tunnelling, which was calculated again with the walls' scattering added to the modes' widths. Of the heat in those grains, tunnelling aside, half is carried below 89 cm⁻¹ and nine tenths below 379, and the lowest three branches carry 41%. Tunnelling isn't calculated again for the mean values without four-phonon scattering and with one isotope of each element, but is held at 0.46 W/(m K).", "By the fitted force constants, the lowest optical mode at Γ is 60 cm⁻¹, moving the atoms mostly perpendicular to c, with 43% of its kinetic energy on Sr (43% on Sr2) and 40% on Br; and the lowest mode of the waves that double the cell, at the zone-boundary point q = (0, 0, 1), is 26 cm⁻¹, moving the atoms mostly perpendicular to c, with 49% of its kinetic energy on Sr (28% on Sr2 and 21% on Sr1), 21% on Fe, 17% on Br and 14% on O (11% on O2). Under 40 cm⁻¹ the fit can be off by tens of cm⁻¹, and can hide a weak instability. A mode can be low because its atoms are heavy, so these shares needn't show which atom is held most loosely.", "At 600 K its phonons are strongly damped. Heat then also shifts their frequencies, which is left out, and can change the value by a third or more.", "A separate calculation of its harmonic spectrum, by frozen waves, found no imaginary mode at its own wavevectors."]}, "run_times": {"this_property": ["Drawing of randomly displaced supercells: 1 s on 4 vCPUs (AMD EPYC).", "r²SCAN+U+rVV10 single point, 44 runs (spin-polarised): from 14 s (72 atoms, 2 k-points) to 1.7 min (120 atoms, 2×2×2 k-mesh) on 16 vCPUs (AMD EPYC), summing to 23 min.", "PBEsol+U single point (24 atoms, 32 k-points, spin-polarised): 21 s on 4 vCPUs (AMD EPYC).", "PBEsol+U relaxation, 2 runs (24 atoms, spin-polarised): 13 s (32 k-points, 7 steps) and 16 s (100 k-points, 2 steps) on 16 vCPUs (AMD EPYC).", "PBEsol+U single point with band energies, 2 runs (24 atoms, 100 k-points, spin-polarised): 24 s (bands at 46 k-points) and 29 s (bands at 47 k-points) on 16 vCPUs (AMD EPYC).", "PBEsol+U DFPT permittivity and Born charges with their ground state (24 atoms, 48 k-points, further k-points of its own for the field's response, spin-polarised): 50 s on 16 vCPUs (AMD EPYC).", "phono3py and FourPhonon, phonon Boltzmann transport with three-phonon scattering and randomly sampled four-phonon processes, after a fit of force constants to given forces (12 atoms, 726 three-phonon q-points): 8.2 min on 16 vCPUs (AMD EPYC).", "Together these used 9.0 vCPU-hours."]}}